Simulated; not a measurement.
{"formula": "K2NaMnF6", "space_group": "I4/mmm", "property": "infrared spectrum", "method": {"name": "r²SCAN+U (U = 1.7 eV on Mn), from the harmonic vibrations at Γ and the Born charges, with those charges from Berry phases, and with the electronic permittivity in HSE06", "program": "dft", "known_error": "In our tests of r²SCAN on 200 measured infrared and Raman lines of 41 crystals, half of the frequencies were within 1.6% and nine in ten within 7%, soft ones worst, but no intensity was compared with a measurement; none of those tests was on a magnet."}, "notes": ["In our tests HSE06's electronic permittivity was 5% below the measured one in MnO, and 7 to 25% below PBEsol+U's in four oxides.", "By symmetry, the optical modes are 2A1g + 2B1g + B2g + 3Eg, seen in Raman spectra alone; 4A2u + 5Eu, seen in infrared spectra alone; and A2g + B1u, seen in neither.", "Only a few kinds of bond are examined in naming a mode's motion, so it may also stretch others.", "The lines are at their harmonic, transverse frequencies, and a negative one is imaginary. Stability away from Γ wasn't calculated. Intensities are areas, averaged over directions and for a mole of the formula as it's written. A relative one has the largest as 100, and is null where symmetry forbids the line. Brackets give the direction of the field that is absorbed. Only the main shares of the kinetic energy are given.", "The remaining notes are on the crystal's structure and ground state.", "In our tests on five chlorides and bromides, the gap in r²SCAN with a U was up to 1.5 eV too narrow. We have tested no fluoride, whose gap may be several eV too narrow.", "r²SCAN+U can choose the wrong magnetic order, or give one to a crystal that really has none."], "caution": "The crystal's structure or ground state is in some doubt; see the notes after the results.", "structure": {"cell": {"a": 5.76, "c": 8.576}, "sites": [["K", "4d", 0, 0.5, 0.25], ["Na", "2a", 0, 0, 0], ["Mn", "2b", 0, 0, 0.5], ["F", "4e", 0, 0, 0.2573], ["F", "8h", 0.2712, 0.2712, 0]], "relaxed_in": "r²SCAN+U (U = 1.7 eV on Mn)", "starting_structure": "a calculated one from the Materials Project"}, "values": {"infrared_active_lines": 9, "strongest_line_cm-1": null, "as_calculated_for_the_unstable_structure": {"strongest_line_cm-1": 579, "its_intensity_km_per_mol": 824, "total_intensity_km_per_mol": 1941, "highest_polar_longitudinal_frequency_cm-1": 644, "lines": [{"frequency_cm-1": -49, "symmetry": "A2g", "relative_intensity": null, "raman_active": false, "kinetic_energy": "F 100%", "motion": "turns MnF₆ groups"}, {"frequency_cm-1": -13, "symmetry": "Eg", "relative_intensity": null, "raman_active": true, "kinetic_energy": "F 100%", "motion": "turns MnF₆ groups"}, {"frequency_cm-1": 106, "symmetry": "B1g", "relative_intensity": null, "raman_active": true, "kinetic_energy": "K 99%"}, {"frequency_cm-1": 106, "symmetry": "Eu (⊥ c)", "relative_intensity": 31, "raman_active": false, "kinetic_energy": "K 70%, F 22%"}, {"frequency_cm-1": 107, "symmetry": "A2u (∥ c)", "relative_intensity": 16, "raman_active": false, "kinetic_energy": "K 69%, F 24%"}, {"frequency_cm-1": 111, "symmetry": "Eg", "relative_intensity": null, "raman_active": true, "kinetic_energy": "K 98%"}, {"frequency_cm-1": 152, "symmetry": "Eu (⊥ c)", "relative_intensity": 6, "raman_active": false, "kinetic_energy": "F 97%", "motion": "bends MnF₆ groups"}, {"frequency_cm-1": 165, "symmetry": "B1u", "relative_intensity": null, "raman_active": false, "kinetic_energy": "F 100%", "motion": "bends MnF₆ groups"}, {"frequency_cm-1": 231, "symmetry": "Eg", "relative_intensity": null, "raman_active": true, "kinetic_energy": "F 98%", "motion": "bends MnF₆ groups"}, {"frequency_cm-1": 234, "symmetry": "A2u (∥ c)", "relative_intensity": 11, "raman_active": false, "kinetic_energy": "Na 62%, F 35%"}, {"frequency_cm-1": 234, "symmetry": "Eu (⊥ c)", "relative_intensity": 28, "raman_active": false, "kinetic_energy": "Na 58%, F 39%"}, {"frequency_cm-1": 276, "symmetry": "B1g", "relative_intensity": null, "raman_active": true, "kinetic_energy": "F 99%", "motion": "bends MnF₆ groups"}, {"frequency_cm-1": 294, "symmetry": "A2u (∥ c)", "relative_intensity": 8, "raman_active": false, "kinetic_energy": "Mn 58%, Na 22%, F 20%", "motion": "bends MnF₆ groups"}, {"frequency_cm-1": 297, "symmetry": "B2g", "relative_intensity": null, "raman_active": true, "kinetic_energy": "F 100%", "motion": "stretches Mn–F antisymmetrically"}, {"frequency_cm-1": 305, "symmetry": "Eu (⊥ c)", "relative_intensity": 0, "raman_active": false, "kinetic_energy": "F 38%, Na 32%, Mn 30%", "motion": "bends MnF₆ groups"}, {"frequency_cm-1": 354, "symmetry": "A1g", "relative_intensity": null, "raman_active": true, "kinetic_energy": "F 100%", "motion": "stretches Mn–F antisymmetrically"}, {"frequency_cm-1": 394, "symmetry": "A2u (∥ c)", "relative_intensity": 36, "raman_active": false, "kinetic_energy": "F 79%", "motion": "stretches Mn–F antisymmetrically"}, {"frequency_cm-1": 566, "symmetry": "A1g", "relative_intensity": null, "raman_active": true, "kinetic_energy": "F 100%", "motion": "stretches Mn–F symmetrically"}, {"frequency_cm-1": 579, "symmetry": "Eu (⊥ c)", "relative_intensity": 100, "raman_active": false, "kinetic_energy": "F 62%, Mn 38%", "motion": "stretches Mn–F antisymmetrically"}]}}, "ground_state": {"method": "r²SCAN+U", "program": "dft", "energy_above_hull_meV_per_atom": 0, "magnetic_order": "ferromagnetic", "kind_of_order_is_decided_in_this_method": false}, "notes_on_the_results": {"notes": ["No line or strength counts as a value, since the structure is unstable.", "The Born charges, as means over directions and each element's atoms, are 1.17 for K, 1.16 for Na, 2.81 for Mn and −1.05 for F. A line's dipole needn't follow from the mean Born charges, since their principal values run from −1.59 to −0.70 for F.", "An imaginary frequency means that in r²SCAN+U the crystal would distort along that vibration. Moving the atoms along the vibration at 49i cm⁻¹ would lower the space group to I4/m.", "The remaining notes are on the crystal's structure and ground state.", "The magnetic order is undecided, since the lowest states are too close to rank with confidence.", "The gap depends on the order: in r²SCAN+U and on the same k-points, another state, with opposed spins and no net moment, has a gap that is 0.17 eV wider."]}, "run_times": {"this_property": ["r²SCAN+U finite-difference Γ-point phonons with their ground state (10 atoms, 5×5×5 k-mesh, spin-polarised): 69 s on 16 vCPUs (Intel Xeon).", "r²SCAN+U single point with Berry-phase polarisation, 12 runs (10 atoms, 5×5×5 k-mesh, spin-polarised): 11 to 22 s each on 4 vCPUs (AMD EPYC), summing to 3.3 min.", "r²SCAN+U single point with Berry-phase polarisation (10 atoms, 5×5×5 k-mesh, spin-polarised): 13 s on 16 vCPUs (AMD EPYC).", "HSE06 single point (10 atoms, 3×3×3 k-mesh, spin-polarised): 30 s on 16 vCPUs (AMD EPYC).", "HSE06 DFPT permittivity and Born charges with their ground state (10 atoms, 3×3×3 k-mesh, further k-points of its own for the field's response, spin-polarised): 77 s on 16 vCPUs (AMD EPYC).", "Together these used 64 vCPU-minutes."]}}